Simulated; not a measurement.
{"formula": "Ho4Zr3O12", "space_group": "P-1", "property": "relaxed structure and formation energy", "method": {"name": "r²SCAN", "program": "our DFT code", "known_error": "On compounds of trivalent lanthanides with 4f in the core in our tests, it missed measured volumes by 1.5% and five formation enthalpies by 0.1 eV per atom on average. Its competing phases and elements may have used any of our builds. Put on one zero, their energies agreed within 0.13 meV per atom in nine of ten, but about one magnetic run in fifty ended in another state."}, "notes": ["A learned potential took the relaxation's first steps, and DFT finished it. No distortion of lower symmetry was looked for, except any that an order of spins or orbitals brings, so the crystal may be unstable against one.", "The hull is built from a list of measured and predicted phases of these elements, in the same method. Most of those were relaxed by a learned potential and then loosely by DFT, which in a few left the potential's cell as it was.", "A label such as Ho1 counts that element's sites, in the structure's order.", "The relaxed crystal is itself among the listed phases, one from the Materials Project.", "Ho is calculated as trivalent, with its 4f electrons held in the core, so their moment and levels are left out. Its PAW file is pslibrary's, regenerated with an added f projector that was set by agreement with VASP.", "Holding 4f in the core leaves false steps in formation energy from one lanthanide to the next. In our tests against measurement, and relative to La₂O₃, the sesquioxides in plain r²SCAN are bound too weakly by 0.4 eV for each Pr, 0.25 for Nd and 0.1 for Sm, and too strongly by up to 0.1 for Tb to Er and 0.2 for Tm. Gd's and Lu's, with 4f in the valence, are 0.15 and 0.2 too weak on that scale. The steps are smaller in alloys. The energy above the hull mostly cancels these steps. A frozen 4f shell overstates the lanthanides' contraction. In our r²SCAN tests against measured cells, insulators' volumes were typically 2% too large with Pr or Nd and 1 to 2% too small with Dy to Tm, against 0.5% too large with Y, La or Lu.", "The gap in r²SCAN is usually too narrow, but the 4f levels that are left out, above all Pr's and Tb's, can really lie inside a wide gap, and make the real one narrower still."], "structure": {"cell": {"a": 6.289, "b": 6.343, "c": 6.515, "alpha": 99.9, "beta": 98.61, "gamma": 99.57}, "sites": [["Ho", "2i", 0.3035, 0.1347, 0.6107], ["Ho", "2i", 0.3873, 0.6992, 0.8654], ["Zr", "1a", 0, 0, 0], ["Zr", "2i", 0.1517, 0.6034, 0.3292], ["O", "2i", 0.0259, 0.678, 0.8855], ["O", "2i", 0.0786, 0.915, 0.307], ["O", "2i", 0.1725, 0.4302, 0.5747], ["O", "2i", 0.3149, 0.0665, 0.9401], ["O", "2i", 0.4134, 0.8122, 0.5661], ["O", "2i", 0.4152, 0.583, 0.1791]], "relaxed_in": "r²SCAN", "before_relaxation": {"source": "a calculated one from the Materials Project", "space_group": "P-1", "cell": {"a": 6.3, "b": 6.343, "c": 6.506, "alpha": 99.84, "beta": 98.63, "gamma": 99.57}, "sites": [["Ho", "2i", 0.3043, 0.1351, 0.61], ["Ho", "2i", 0.3878, 0.6994, 0.8654], ["Zr", "1a", 0, 0, 0], ["Zr", "2i", 0.1509, 0.6035, 0.3281], ["O", "2i", 0.0269, 0.6779, 0.8869], ["O", "2i", 0.0792, 0.9156, 0.307], ["O", "2i", 0.1721, 0.4297, 0.5741], ["O", "2i", 0.3149, 0.0675, 0.9404], ["O", "2i", 0.4127, 0.8123, 0.566], ["O", "2i", 0.4147, 0.5824, 0.179]]}}, "values": {"formation_energy_eV_per_atom": -3.885, "energy_above_hull_meV_per_atom": 0, "band_gap_eV": 4.71, "gap_is_direct": false, "least_direct_gap_eV": 4.89, "density_g_per_cm3": 7.53, "volume_Å3_per_atom": 13.06, "magnetic_order_without_4f_moments": "none", "dimensions_of_bonding": 3, "is_polar": false, "nearest_neighbours_Å": {"Zr–O": 2.06, "Ho–O": 2.2}, "neighbours": {"Ho1 and Ho2": "7 O at 2.20 to 2.52 Å", "Zr1 and Zr2": "6 O at 2.06 to 2.21 Å", "O1": "2 Zr at 2.09 and 2.10 Å and 1 Ho at 2.28 Å", "O2 and O3": "2 Zr at 2.09 to 2.21 Å and 2 Ho at 2.20 to 2.52 Å", "O4, O5 and O6": "1 Zr at 2.06 to 2.16 Å and 3 Ho at 2.21 to 2.43 Å"}, "shortest_distances_of_other_pairs_Å": {"Zr–Zr": 3.43, "Ho–Zr": 3.45, "Ho–Ho": 3.53}, "lowest_mixture_of_other_formulas": [{"formula": "Ho2O3", "space_group": "Ia-3", "share_of_atoms": 0.526, "formation_energy_eV_per_atom": -3.946, "structure_is_from": "the Materials Project"}, {"formula": "ZrO2", "space_group": "P2_1/c", "share_of_atoms": 0.474, "formation_energy_eV_per_atom": -3.742, "structure_is_from": "the Materials Project"}], "energy_above_that_mixture_meV_per_atom": -36}, "notes_on_the_results": {"notes": ["Through its 7 O, Ho1 shares edges with 5 Ho and 4 Zr, and corners with 1 Ho and 2 Zr. Through its 7 O, Ho2 shares edges with 5 Ho and 3 Zr, and corners with 1 Ho and 3 Zr. Through its 6 O, Zr1 shares edges with 4 Ho, and corners with 4 Ho and 4 Zr (Zr–O–Zr 120 to 140°). Through its 6 O, Zr2 shares edges with 5 Ho and 1 Zr, and corners with 3 Ho and 2 Zr (Zr–O–Zr 120 to 140°).", "The formation energy is relative to hcp Ho (taken without spin, though weak 5d moments would lower that metal by about 20 meV per atom in r²SCAN with 4f frozen), ω-Zr (lower in r²SCAN than its usual form) and O₂ molecules.", "Learned potentials relaxed some other structures of this formula and put them higher, and DFT didn't calculate them, so one may still be lower. Of those with another symmetry than this one, the nearest is in space group P1, and is estimated to lie about 5 meV per atom higher.", "No moments survive from a start with parallel spins.", "The band gap is indirect, from a point near k = (0.04, 0.36, −0.29) to the zone-boundary point k = (0.5, 0, 0). The least direct gap lies at the zone-boundary point k = (0.5, 0, 0). Here k is in the reciprocal axes of the conventional cell."]}, "run_times": {"relaxation_and_ground_state": ["The learned potential PET-OMat, first guess at the structure, which DFT may not use (19 atoms): 13 s on 4 vCPUs (AMD EPYC).", "Our DFT code, r²SCAN single point, 2 runs (19 atoms): 29 s (48 k-points, spin-polarised) and 42 s (168 k-points) on 4 vCPUs (Intel Xeon 6975P-C).", "Our DFT code, r²SCAN relaxation (19 atoms, 48 k-points, 5 steps): 13 s on 4 vCPUs (AMD EPYC 9R45).", "Our DFT code, r²SCAN single point with band energies, 3 runs (19 atoms, 48 k-points): from 13 s (bands at 45 k-points) to 30 s (bands at 155 k-points) on 4 vCPUs (Intel Xeon), summing to 64 s.", "Together these used 11 vCPU-minutes."]}}